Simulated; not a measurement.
{"formula": "La2AgCuO2Se2", "space_group": "P-4m2", "property": "electric field gradients and quadrupole couplings", "method": {"name": "r²SCAN", "program": "dft", "known_error": "In our tests on 74 crystals, 83 quadrupole couplings of various elements lay typically 10% from the measured ones, and within 25% four times in five, though small ones can be far off."}, "notes": ["The gradients are for atoms at rest. Vzz is the tensor's principal value of largest size. A coupling is the size of eQVzz/h, for the isotope's tabulated quadrupole moment Q (Stone, IAEA, INDC(NDS)-0833, 2021). A site's number counts its element's sites in the structure's order.", "The remaining notes are on the crystal's structure and ground state.", "r²SCAN binds monovalent Cu in oxides too weakly against divalent Cu and the metal, by about 0.1 eV for each Cu atom in our test against measurement. So it makes Cu₂O unstable against CuO and Cu, though the real one is stable.", "r²SCAN puts Cu's and Ag's filled d levels too high, so such a compound's gap is typically 0.6 to 1.1 eV too narrow, and can close."], "values": {"sites": {"Ag": {"Vzz_1e21_V_per_m2": -1.06, "asymmetry": 0.0}, "La": {"Vzz_1e21_V_per_m2": 9.43, "asymmetry": 0.01, "isotope": "139La", "quadrupole_coupling_size_MHz": 47.0, "highest_NQR_line_MHz": 10.1}, "Cu": {"Vzz_1e21_V_per_m2": -0.43, "asymmetry": 0.0, "Vzz_axis": "along c", "isotope": "63Cu", "quadrupole_coupling_size_MHz": 2.31, "highest_NQR_line_MHz": 1.16}, "O1": {"Vzz_1e21_V_per_m2": 0.48, "asymmetry": 0.0, "isotope": "17O", "quadrupole_coupling_size_MHz": 0.298, "highest_NQR_line_MHz": 0.089}, "O2": {"Vzz_1e21_V_per_m2": 0.48, "asymmetry": 0.0, "isotope": "17O", "quadrupole_coupling_size_MHz": 0.295, "highest_NQR_line_MHz": 0.088}, "Se": {"Vzz_1e21_V_per_m2": 5.04, "asymmetry": 0.31}}}, "structure": {"cell": {"a": 4.096, "c": 9.142}, "sites": [["Ag", "1a", 0, 0, 0], ["La", "2g", 0, 0.5, 0.3664], ["Cu", "1b", 0.5, 0.5, 0], ["O", "1c", 0.5, 0.5, 0.5], ["O", "1d", 0, 0, 0.5], ["Se", "2g", 0, 0.5, 0.8163]], "relaxed_in": "r²SCAN", "starting_structure": "a calculated one from the Open Quantum Materials Database"}, "ground_state": {"method": "r²SCAN", "program": "dft", "energy_above_hull_meV_per_atom": 29, "magnetic_order": "none"}, "notes_on_the_results": {"notes": ["By Löwdin's projections, Cu's d orbitals hold 9.88 electrons, and dxy + dx²−y² − (dxz + dyz)/2 − dz² is +0.01, with z along the axis of Vzz. These counts move charge from anions to cations, so they compare only between sites with like neighbours, and to about 0.03 electron. A positive imbalance makes Vzz more positive, but uneven p orbitals, which aren't counted, often outweigh it."]}, "run_times": {"this_property": ["r²SCAN single point with electric field gradients (8 atoms, 256 k-points): 18 s on 4 vCPUs (AMD EPYC).", "r²SCAN single point (8 atoms, 256 k-points): 17 s on 4 vCPUs (AMD EPYC).", "Together these used 2.3 vCPU-minutes."]}}